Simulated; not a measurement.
{"about": "The threshold displacement energy is the least kinetic energy that one atom of a crystal has to be given for a defect to be left behind. It decides which ions and electrons damage the crystal in plasma etching, ion implantation and electron microscopy, and it depends strongly on the direction of the kick.", "case": "F, bonded to 2 Al, in AlF3 (α-AlF₃ structure), kicked in one direction (about 3° off the line of one of its bonds, towards that neighbour, 3° from pointing at a bonded neighbour)", "series": ["Displacing F, bonded to 2 Al, in AlF3 (α-AlF₃ structure), as the kick's direction (indexed in hexagonal axes) changes", "Displacing an atom X, bonded to 2 A, in crystals AX3 of the α-AlF₃ structure, with the kick's direction fixed (about 3° off the line of one of its bonds, towards that neighbour, 3° from pointing at a bonded neighbour), as the crystal changes"], "method": "Born–Oppenheimer molecular dynamics in r²SCAN, in VASP (plane waves to 450 eV, the PAW files Al_GW, F_GW_new, the Γ point alone, no spin, and Gaussian smearing of 0.1 eV), in a cell of 176 atoms at the lattice constants of r²SCAN. One atom of the relaxed crystal is given the kick, and our own velocity Verlet integrator moves the atoms on VASP's forces. Friction on the half of the atoms that lie farthest from the kick stands in for the rest of the crystal. A trajectory ends once every atom is back on a site of its own element, though not necessarily its first one, or once the damage has stopped changing. What is left is then relaxed, and counts as damage if an atom is still out of place and the cell lies over 0.5 eV above the perfect one. The kick is raised in strides of 20%, or more while no atom gets far, and the first stride that leaves damage is halved. Where an atom first went over 1.8 bonds and came back, at under two thirds of the threshold, the kicks 9.5% on either side are tried too.", "limits": "The nuclei are classical and start at rest, with no thermal or zero-point motion, which would blur the threshold. The electrons stay in their lowest state without spin, so excited states and doping play no part. The cell as a whole is neutral, though a vacancy and an interstitial in it can take opposite charges. Damage counts as lasting if it's still there at the end, however small the barrier to its healing, so much of it may not survive at room temperature. A stronger kick doesn't always leave more damage, and a narrow window of damage can be missed between the kicks that were tried, or below them.", "tests_of_the_method": "The cell's size, the friction and the rules for ending a trajectory were tested without DFT, on 180 thresholds in eight classical models of Si, diamond, SiC, GaN, CdTe, quartz and MgO, against longer runs in cells of about 4,000 atoms with no friction, and with the damage relaxed in both. Of the thresholds for any damage, 60% were the same and 86% within 20%, but 8% differed by over a factor of 1.5, and those for a vacancy and an interstitial did about as well. In the same models a search in steps of 9.5% found a lower window of damage in a tenth of the cases, a median 30% lower. The PAW files' errors at short range are from two free atoms' energy in r²SCAN, in VASP at 400 eV, less that with all electrons, in PySCF. Of 24 relaxed vacancy–interstitial pairs that were drawn at random (in Al2O3, AlN, GaAs, Ge, MgO, Si3N4, SiC, SiGe, SiO2), and run for 0.5 ps at about 250 K, 24 lasted. ", "lab_check": "In crystals of this sort these thresholds haven't been checked against measurements. In oxides, the same method's least thresholds for O came out 60% and 72% under two measured ones.", "crystal_in_r²SCAN": {"name": "AlF3 (α-AlF₃ structure)", "axes_in_which_directions_are_indexed_Å": {"a": [4.844, 0.0, 0.0], "b": [-2.422, 4.195, 0.0], "c": [0.0, 0.0, 12.475]}, "volume_per_atom_Å³": 10.56, "masses_Da": {"Al": 26.98, "F": 19.0}, "shortest_distance_between_the_supercell's_images_Å": 12.9, "the_struck_atom's_bonds_Å": {"Al": [1.8, 1.8]}, "the_struck_atom's_Bader_charge": -0.86, "mean_Bader_charges": {"Al": 2.58, "F": -0.86}}, "direction": {"name": "about 3° off the line of one of its bonds, towards that neighbour, 3° from pointing at a bonded neighbour", "unit_vector": [0.232, -0.801, -0.552], "atoms_near_its_line": [{"element": "Al", "ahead_Å": 1.8, "aside_Å": 0.07}, {"element": "F", "ahead_Å": 1.81, "aside_Å": 1.79}, {"element": "F", "ahead_Å": 1.87, "aside_Å": 1.73}, {"element": "F", "ahead_Å": 3.6, "aside_Å": 0.14}]}, "threshold_displacement_energy_in_r²SCAN": {"for_any_lasting_damage": {"eV": 53.8, "between_eV": [51.4, 56.3]}, "for_a_vacancy_and_an_interstitial": {"eV": 53.8, "between_eV": [51.4, 56.3]}, "about": "Each is the middle of the two kicks that it lies between. The second needs an empty site: one that is left over when as many sites as possible are each given an atom of their own, within 0.8 of their shortest bond, or 0.65 for an atom of another element that has a nearer site. In this open network, an atom with up to four neighbours also fills its first site while it keeps half of them, and has no bond to its own element. And a left-over site with up to four neighbours counts as empty only if the changes in all the atoms' coordination numbers, taken without sign and with 2 more for each bond between anions, add up to more than its own number of neighbours. Otherwise the network is taken to have only switched bonds. The second is usually sought up to three times the first, or 153 eV. The first also counts switched bonds and swapped atoms, if they cost over 0.5 eV. Either counts damage among any of the crystal's elements, and not only the struck one."}, "kicks_tried_in_r²SCAN": [{"kick_eV": 11.9, "outcome": "no damage: the crystal healed", "farthest_move_of_the_struck_atom_Å": 0.67, "most_kinetic_energy_of_another_atom_eV": 6.7, "fs": 66, "steps": 33, "drift_in_energy_as_percent_of_the_kick": 0.9}, {"kick_eV": 17.2, "outcome": "no damage: the crystal healed", "farthest_move_of_the_struck_atom_Å": 0.75, "most_kinetic_energy_of_another_atom_eV": 10.4, "fs": 96, "steps": 47, "drift_in_energy_as_percent_of_the_kick": 0.7}, {"kick_eV": 24.8, "outcome": "no damage: the crystal healed", "farthest_move_of_the_struck_atom_Å": 0.82, "most_kinetic_energy_of_another_atom_eV": 16.2, "fs": 122, "steps": 62, "drift_in_energy_as_percent_of_the_kick": 0.2}, {"kick_eV": 29.7, "outcome": "no damage: the crystal healed", "farthest_move_of_the_struck_atom_Å": 0.86, "most_kinetic_energy_of_another_atom_eV": 20.1, "fs": 127, "steps": 67, "drift_in_energy_as_percent_of_the_kick": 0.1}, {"kick_eV": 35.7, "outcome": "no damage: the crystal healed", "farthest_move_of_the_struck_atom_Å": 0.9, "most_kinetic_energy_of_another_atom_eV": 24.9, "fs": 133, "steps": 73, "drift_in_energy_as_percent_of_the_kick": -0.1}, {"kick_eV": 42.8, "outcome": "no damage: the crystal healed", "farthest_move_of_the_struck_atom_Å": 0.94, "most_kinetic_energy_of_another_atom_eV": 30.5, "fs": 143, "steps": 85, "drift_in_energy_as_percent_of_the_kick": -0.3}, {"kick_eV": 51.4, "outcome": "no damage: the crystal healed", "farthest_move_of_the_struck_atom_Å": 0.97, "most_kinetic_energy_of_another_atom_eV": 37.7, "fs": 271, "steps": 130, "drift_in_energy_as_percent_of_the_kick": -0.4}, {"kick_eV": 56.3, "outcome": "damage (empty sites: 1 F; atoms between sites or sharing one: 1 F)", "farthest_move_of_the_struck_atom_Å": 0.99, "most_kinetic_energy_of_another_atom_eV": 41.5, "stored_energy_eV": 5.54, "fs": 420, "steps": 166, "drift_in_energy_as_percent_of_the_kick": -0.8}, {"kick_eV": 61.6, "outcome": "damage (empty sites: 1 F; atoms between sites or sharing one: 1 F; atoms that are shifted, but keep their neighbours: 1 F)", "farthest_move_of_the_struck_atom_Å": 1.01, "most_kinetic_energy_of_another_atom_eV": 46.0, "stored_energy_eV": 5.52, "fs": 429, "steps": 173, "drift_in_energy_as_percent_of_the_kick": -0.7}], "course_of_the_weakest_damaging_kick_in_r²SCAN": {"kick_eV": 56.3, "columns": ["fs", "the struck atom's distance from its site, Å", "its kinetic energy, eV", "the cell's potential energy, eV"], "rows": [[2.83, 0.66, 43.29, 12.39], [4.3, 0.91, 14.19, 33.86], [6.13, 0.99, 0.43, 18.12], [9.44, 0.86, 3.28, 24.22], [13.42, 0.64, 4.03, 16.48], [20.31, 0.3, 5.02, 22.27], [30.42, 0.61, 2.07, 29.05], [45.33, 0.86, 0.93, 30.54], [68.13, 0.9, 0.24, 37.44], [102.16, 0.17, 1.23, 27.66], [151.21, 0.41, 0.09, 24.94], [227.48, 0.25, 0.15, 21.54], [342.76, 0.29, 0.17, 15.4]], "highest_potential_energy": {"eV": 37.76, "as_percent_of_the_kick": 67, "fs": 70.7, "the_struck_atom's_distance_from_its_site_Å": 0.88}, "most_kinetic_energy_of_another_atom": {"element": "Al", "eV": 41.51, "fs": 6.8}, "closest_approaches_Å": {"Al–Al": 2.52, "Al–F": 0.96, "F–F": 1.44}, "error_of_the_PAW_files_for_two_free_atoms_that_close_as_percent_of_the_kick": {"Al–F": -5.8, "F–F": 0.2}}, "what_it_leaves_in_r²SCAN": {"kick_eV": 56.3, "the_struck_atom_ends": "on its own site, 0.2 Å from its start", "empty_sites": [{"element": "F", "from_the_struck_atom's_site_Å": 3.6}], "atoms_out_of_place": 1, "those_atoms": [{"atom": "another F (number 174)", "moved_Å": 2.38, "nearest_site": "F", "from_that_site_Å": 1.38, "from_the_nearest_empty_site_or_its_periodic_image_Å": 5.44, "neighbours_Å": [["Al", 1.9], ["Al", 1.91]]}], "atoms_that_took_a_like_atom's_site": 1, "stored_energy_eV": 5.54, "stored_as_percent_of_the_kick": 10}, "energies_by_method": {"about": "Single points in VASP, without spin, on the r²SCAN structures from the kick of 56.3 eV, each less the perfect cell's energy in the same method. They show how far the methods agree on the energies behind the threshold, and aren't thresholds themselves.", "potential_energy_of_its_highest_frame": {"r²SCAN": {"eV": 37.76}, "PBEsol": {"eV": 35.48, "percent_over_r²SCAN": -6.0}, "RPBE": {"eV": 35.89, "percent_over_r²SCAN": -4.9}, "HSE06": {"eV": 38.32, "percent_over_r²SCAN": 1.5}, "with_other_settings": {"r²SCAN on four k-points": {"eV": 37.76, "percent_over_r²SCAN": 0.0}}, "the_methods_agree_on_its_sign": true}, "energy_stored_in_the_relaxed_damage": {"r²SCAN": {"eV": 5.54}, "PBEsol": {"eV": 5.26, "percent_over_r²SCAN": -5.0}, "RPBE": {"eV": 5.58, "percent_over_r²SCAN": 0.7}, "HSE06": {"eV": 5.57, "percent_over_r²SCAN": 0.5}, "with_other_settings": {"r²SCAN on four k-points": {"eV": 5.54, "percent_over_r²SCAN": 0.0}}, "the_methods_agree_on_its_sign": true}, "spin": "In r²SCAN, a start from parallel moments on the atoms around the damage finds no lower state with spin."}, "projectiles_from_r²SCAN's_threshold_for_any_damage": {"about": "The least energy with which each could hand a free atom of this element 53.8 eV, in one head-on collision. These aren't a real ion's thresholds: it loses energy on its way in and pushes on several atoms at once, but in a compound can hand on more by way of another element's atom.", "ions_eV": {"H": 281.0, "He": 93.6, "B": 58.2, "F": 53.8, "Ar": 61.6, "As": 83.4, "Xe": 122.0}, "electron_keV": 348.0}, "doubts": ["Some of these results are doubtful; see the notes after them."], "structures": {"about": "Lengths are in Å, positions are Cartesian, and atoms are counted from 0.", "primitive_cell": {"symbols": ["Al", "Al", "F", "F", "F", "F", "F", "F"], "cell": [[2.422, 1.3984, 4.1584], [-2.422, 1.3984, 4.1584], [0.0, -2.7967, 4.1584]], "positions": [[0.0, 0.0, 6.2376], [0.0, 0.0, 0.0], [-0.4481, -1.3984, 5.198], [1.435, 0.3111, 5.198], [-0.987, 1.0872, 5.198], [0.4481, 1.3984, 7.2772], [-1.435, -0.3111, 7.2772], [0.987, -1.0872, 7.2772]]}, "struck_atom_of_the_primitive_cell": 2, "supercell_in_primitive_vectors": [[0, 3, -2], [-2, 0, 3], [2, 1, 0]], "struck_atom_of_the_supercell": {"number": 2, "starts_at": [-5.292, -4.195, 9.356]}, "supercell_after_the_kick_of_56.3_eV": {"symbols": ["Al", "Al", "F", "F", "F", "F", "F", "F", "Al", "Al", "F", "F", "F", "F", "F", "F", "Al", "Al", "F", "F", "F", "F", "F", "F", "Al", "Al", "F", "F", "F", "F", "F", "F", "Al", "Al", "F", "F", "F", "F", "F", "F", "Al", "Al", "F", "F", "F", "F", "F", "F", "Al", "Al", "F", "F", "F", "F", "F", "F", "Al", "Al", "F", "F", "F", "F", "F", "F", "Al", "Al", "F", "F", "F", "F", "F", "F", "Al", "Al", "F", "F", "F", "F", "F", "F", "Al", "Al", "F", "F", "F", "F", "F", "F", "Al", "Al", "F", "F", "F", "F", "F", "F", "Al", "Al", "F", "F", "F", "F", "F", "F", "Al", "Al", "F", "F", "F", "F", "F", "F", "Al", "Al", "F", "F", "F", "F", "F", "F", "Al", "Al", "F", "F", "F", "F", "F", "F", "Al", "Al", "F", "F", "F", "F", "F", "F", "Al", "Al", "F", "F", "F", "F", "F", "F", "Al", "Al", "F", "F", "F", "F", "F", "F", "Al", "Al", "F", "F", "F", "F", "F", "F", "Al", "Al", "F", "F", "F", "F", "F", "F", "Al", "Al", "F", "F", "F", "F", "F", "F"], "cell": [[-7.2661, 9.7886, 4.1584], [-4.8441, -11.1869, 4.1584], [2.422, 4.1951, 12.4751]], "positions": [[-4.84, -2.68, 10.48], [-4.82, -2.78, 4.19], [-5.38, -4.13, 9.5], [-3.41, -2.51, 9.37], [-5.8, -1.8, 9.24], [-4.26, -1.41, 11.5], [-6.29, -3.03, 11.49], [-3.89, -3.89, 11.45], [-4.85, -5.61, 14.53], [-4.94, -5.39, 8.46], [-5.32, -6.99, 13.48], [-3.41, -5.32, 13.49], [-5.83, -4.5, 13.52], [-4.38, -4.23, 15.62], [-6.27, -5.91, 15.59], [-3.87, -6.77, 15.52], [-7.28, -1.4, 14.54], [-7.28, -1.37, 8.32], [-7.75, -2.82, 13.54], [-5.9, -1.09, 13.45], [-8.32, -0.35, 13.52], [-6.83, 0.0, 15.55], [-8.7, -1.71, 15.61], [-6.27, -2.49, 15.57], [-9.69, 2.78, 14.52], [-9.66, 2.78, 8.33], [-10.17, 1.39, 13.49], [-8.29, 3.12, 13.46], [-10.75, 3.8, 13.39], [-9.3, 4.2, 15.52], [-11.13, 2.47, 15.57], [-8.71, 1.71, 15.56], [-9.7, -0.05, 18.67], [-9.7, -0.01, 12.46], [-10.17, -1.42, 17.66], [-8.27, 0.28, 17.62], [-10.68, 1.08, 17.66], [-9.19, 1.33, 19.7], [-11.12, -0.32, 19.75], [-8.7, -1.13, 19.72], [-0.01, -0.01, 6.25], [-0.01, -0.12, -0.09], [-0.46, -1.39, 5.2], [1.39, 0.32, 5.17], [-0.99, 1.1, 5.21], [0.44, 1.39, 7.28], [-1.43, -0.31, 7.3], [0.99, -1.1, 7.26], [-2.45, 1.41, 10.43], [-2.42, 1.4, 4.17], [-2.87, 0.0, 9.4], [-1.01, 1.72, 9.36], [-3.4, 2.51, 9.36], [-1.98, 2.81, 11.45], [-3.92, 1.15, 11.45], [-1.45, 0.33, 11.46], [-2.43, -1.39, 14.53], [-2.43, -1.39, 8.35], [-2.82, -2.87, 13.57], [-0.95, -1.1, 13.54], [-3.39, -0.43, 13.44], [-2.03, 0.05, 15.57], [-3.85, -1.74, 15.61], [-1.43, -2.43, 15.65], [-2.52, -4.42, 18.55], [-2.44, -4.2, 12.46], [-2.99, -5.72, 17.57], [-1.07, -3.84, 17.75], [-3.41, -3.13, 17.73], [0.93, -4.55, 19.71], [-3.81, -4.45, 19.76], [-1.5, -5.21, 19.74], [-4.83, 5.61, 10.41], [-4.85, 5.59, 4.15], [-5.28, 4.24, 9.36], [-3.39, 5.9, 9.35], [-5.81, 6.71, 9.36], [-4.35, 7.01, 11.43], [-6.26, 5.39, 11.48], [-3.85, 4.52, 11.45], [-4.81, 2.8, 14.6], [-4.86, 2.81, 8.35], [-4.9, 1.24, 13.85], [-3.36, 3.16, 13.58], [-5.82, 3.74, 13.43], [-4.44, 4.27, 15.55], [-6.3, 2.5, 15.58], [-3.84, 1.89, 15.81], [-4.85, 0.01, 18.69], [-5.04, 0.11, 12.42], [-5.27, -1.42, 17.68], [-3.39, 0.29, 17.7], [-5.84, 1.06, 17.64], [-4.43, 1.39, 19.73], [-6.27, -0.33, 19.74], [-3.83, -1.12, 19.76], [-4.86, -2.79, 22.87], [-4.85, -2.8, 16.61], [-5.29, -4.17, 21.81], [-3.4, -2.49, 21.75], [-5.82, -1.69, 21.82], [-4.37, -1.37, 23.88], [-6.28, -3.09, 23.92], [-3.85, -3.88, 23.87], [-7.26, 6.99, 14.56], [-7.26, 6.99, 8.33], [-7.65, 5.56, 13.57], [-5.82, 7.3, 13.52], [-8.25, 8.06, 13.5], [-6.83, 8.41, 15.58], [-8.72, 6.68, 15.58], [-6.28, 5.95, 15.64], [-7.28, 4.16, 18.69], [-7.25, 4.2, 12.44], [-7.72, 2.76, 17.66], [-5.83, 4.51, 17.68], [-8.25, 5.21, 17.61], [-6.93, 5.57, 19.74], [-8.74, 3.83, 19.72], [-6.3, 3.08, 19.73], [-7.28, 1.39, 22.85], [-7.27, 1.39, 16.6], [-7.73, 0.0, 21.81], [-5.84, 1.71, 21.83], [-8.29, 2.47, 21.8], [-6.89, 2.8, 23.88], [-8.71, 1.08, 23.89], [-6.28, 0.31, 23.9], [0.01, 2.79, 14.56], [-0.01, 2.79, 8.31], [-0.46, 1.39, 13.54], [1.44, 3.03, 13.48], [-0.95, 3.9, 13.51], [0.49, 4.23, 15.57], [-1.4, 2.51, 15.63], [0.99, 1.71, 15.61], [0.01, 0.0, 18.72], [-0.01, 0.0, 12.49], [-0.41, -1.42, 17.73], [1.46, 0.32, 17.71], [-0.97, 1.05, 17.68], [0.38, 1.43, 19.75], [-1.5, -0.41, 19.73], [0.92, -0.97, 19.86], [-2.42, 7.0, 14.56], [-2.42, 7.01, 8.32], [-2.85, 5.62, 13.51], [-0.97, 7.31, 13.52], [-3.4, 8.1, 13.52], [-1.95, 8.39, 15.6], [-3.84, 6.7, 15.61], [-1.4, 5.91, 15.58], [-2.42, 4.22, 18.75], [-2.41, 4.21, 12.49], [-2.78, 2.78, 17.77], [-0.98, 4.53, 17.69], [-3.4, 5.27, 17.66], [-1.98, 5.63, 19.76], [-3.88, 3.9, 19.74], [-1.44, 3.16, 19.81], [-4.84, 8.4, 18.73], [-4.84, 8.38, 12.47], [-5.28, 7.0, 17.69], [-3.4, 8.71, 17.68], [-5.82, 9.49, 17.67], [-4.4, 9.8, 19.76], [-6.28, 8.07, 19.75], [-3.85, 7.32, 19.76], [-4.73, 5.51, 23.04], [-4.85, 5.61, 16.65], [-5.35, 4.2, 21.78], [-3.4, 5.93, 21.87], [-5.87, 6.56, 21.8], [-4.55, 7.28, 23.6], [-4.1, 5.48, 24.85], [-3.68, 4.01, 23.39]]}}, "notes_on_the_results": {"doubts": ["At 51.4 eV a Al–F distance fell to 0.98 Å, where these PAW files put two free atoms' energy 2.8 eV (5% of the kick) under that with all electrons.", "At 56.3 eV a Al–F distance fell to 0.96 Å, where these PAW files put two free atoms' energy 3.3 eV (6% of the kick) under that with all electrons."]}, "run_times": ["r²SCAN relaxation of the crystal's own cell in VASP (8 atoms): 369 s on 16 vCPUs (Intel Xeon).", "r²SCAN relaxation in VASP (176 atoms): 437 s on 32 vCPUs (Intel Xeon).", "a leg of a r²SCAN trajectory in VASP, 20 runs (176 atoms): 440 to 3,794 s each on 32 vCPUs (AMD EPYC, Intel Xeon).", "r²SCAN relaxation after a trajectory, in VASP, 2 runs (176 atoms): 1,234 to 1,362 s each on 32 vCPUs (AMD EPYC).", "single points in VASP (r²SCAN, PBEsol, RPBE), 3 runs (176 atoms): 272 to 318 s each on 32 vCPUs (AMD EPYC, Intel Xeon).", "single point in VASP (r²SCAN), 4 runs (176 atoms): 297 to 662 s each on 32 vCPUs (AMD EPYC, Intel Xeon).", "single points in VASP (r²SCAN, HSE06), 3 runs (176 atoms): 1,493 to 1,777 s each on 32 vCPUs (AMD EPYC, Intel Xeon).", "r²SCAN single point in VASP, with Bader's charges by critic2 (176 atoms): 209 s on 32 vCPUs (AMD EPYC)."]}